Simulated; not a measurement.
{"formula": "ScNbNi2Sn2", "space_group": "Pmn2_1", "property": "Bader charges", "method": {"name": "r²SCAN, with Bader's analysis of the density", "program": "our DFT code", "known_error": "In our tests on over 100 crystals, our DFT code's and VASP's mean charges of an element differed by 0.01 e in the median, and by about 0.3 e at most, in perchlorates, where our DFT code's match a calculation with all the electrons."}, "notes": ["Sites are numbered by element in the order of the structure's list, and are given only where an element's atoms differ by 0.05 e or more.", "A Bader charge is not an oxidation state: in a salt it's usually smaller, and in an alloy it also counts how the atoms share the space.", "Our own script averages the atoms' charges, and gives any maximum of the density on a bond between two like atoms of a non-metal or metalloid to those atoms.", "The values leave out spin–orbit coupling.", "The remaining notes are on the crystal's structure and ground state.", "In an intermetallic compound, boride, carbide or silicide of a transition metal, the gap in r²SCAN can be too wide as well as too narrow."], "structure": {"cell": {"a": 4.254, "b": 8.539, "c": 6.029}, "sites": [["Sc", "2a", 0, 0.1223, 0], ["Nb", "2a", 0, 0.6262, 0.0139], ["Ni", "2a", 0, 0.3844, 0.2686], ["Ni", "2a", 0, 0.8628, 0.245], ["Sn", "2a", 0, 0.1248, 0.4977], ["Sn", "2a", 0, 0.6261, 0.5162]], "relaxed_in": "r²SCAN", "starting_structure": "a calculated one from the Open Quantum Materials Database"}, "values": {"mean_charges_e": {"Sc": 1.54, "Nb": 1.17, "Ni": -1.05, "Sn": -0.3}, "charges_of_unlike_sites_e": {"Ni1": -1.02, "Ni2": -1.09, "Sn1": -0.38, "Sn2": -0.22}, "mean_basin_volumes_Å3": {"Sc": 11.3, "Nb": 15.9, "Ni": 17.0, "Sn": 24.1}}, "ground_state": {"method": "r²SCAN", "program": "our DFT code", "energy_above_hull_meV_per_atom": 0, "magnetic_order": "none"}, "run_times": {"this_property": ["Our DFT code, r²SCAN single point with Bader charges (12 atoms, 180 k-points): 53 s on 4 vCPUs (AMD EPYC)."]}}